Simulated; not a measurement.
{"formula": "CsRbSiTe2S", "space_group": "C2/m", "property": "relaxed structure and formation energy", "method": {"name": "r²SCAN+rVV10", "program": "dft"}, "notes": ["A learned potential took the relaxation's first steps, and DFT finished it. No distortion of lower symmetry was looked for, except any that an order of spins or orbitals brings, so the crystal may be unstable against one.", "The values with spin–orbit coupling rest on a further run, with no atom moved. All the others leave it out.", "The hull is built from a list of measured and predicted phases of these elements, in the same method. Most of those were relaxed by a learned potential and then loosely by DFT, which in a few left the potential's cell as it was.", "A label such as Te1 counts that element's sites, in the structure's order.", "The formation energy is relative to bcc Cs, bcc Rb, diamond Si, trigonal Te and orthorhombic S₈.", "Our list of phases has no other structure of this formula, so none was compared.", "The gap in r²SCAN+rVV10 is typically 20 to 30% too narrow, by our tests.", "With spin–orbit coupling a gap in r²SCAN+rVV10 is usually too narrow, so it needn't be nearer the real one than the gap without."], "values": {"formation_energy_eV_per_atom": -0.989, "energy_above_hull_meV_per_atom": 11, "cohesive_energy_eV_per_atom": 3.41, "band_gap_eV": 2.27, "gap_is_direct": true, "least_direct_gap_eV": 2.27, "density_g_per_cm3": 3.78, "volume_Å3_per_atom": 39.09, "magnetic_order": "none", "formation_energy_with_spin_orbit_eV_per_atom": -0.985, "band_gap_with_spin_orbit_eV": 2.15, "least_direct_gap_with_spin_orbit_eV": 2.15, "dimensions_of_bonding": 3, "is_polar": false, "nearest_neighbours_Å": {"Si–S": 2.2, "Si–Te": 2.46, "Rb–Te": 3.66, "Cs–S": 3.69}, "neighbours": {"Cs": "2 S at 3.69 Å and 5 Te at 3.72 to 3.87 Å [distorted CsS₂Te₅ pentagonal bipyramid]", "Rb": "5 Te (2 at 3.66, 1 at 3.73 and 2 at 3.77 Å) and 2 S at 4.13 Å [2 more S at 4.74 Å]", "Si": "2 S at 2.20 Å (95° apart) and 2 Te at 2.46 Å [SiS₂Te₂ tetrahedron, angles 95 to 116°]", "Te1": "1 Si at 2.46 Å, 3 Rb (1 at 3.66 and 2 at 3.77 Å) and 2 Cs at 3.72 and 3.80 Å", "Te2": "1 Si at 2.46 Å, 2 Rb at 3.66 and 3.73 Å and 3 Cs (2 at 3.77 and 1 at 3.87 Å)", "S": "2 Si at 2.20 Å (85° apart), 2 Cs at 3.69 Å and 2 Rb at 4.13 Å"}, "shortest_distances_of_other_pairs_Å": {"Si–Si": 2.98}, "lowest_mixture_of_other_formulas": [{"formula": "Rb3SiTe3", "space_group": "C2/m", "share_of_atoms": 0.389, "formation_energy_eV_per_atom": -0.982, "structure_is_by_analogy": true}, {"formula": "Cs2Si2S5", "space_group": "C2/c", "share_of_atoms": 0.3, "formation_energy_eV_per_atom": -1.208, "structure_is_by_analogy": true}, {"formula": "Cs4Si2Te7", "space_group": "C2/c", "share_of_atoms": 0.217, "formation_energy_eV_per_atom": -0.796, "structure_is_by_analogy": true}, {"formula": "Cs4SiTe6", "space_group": "P2_1/c", "share_of_atoms": 0.061, "formation_energy_eV_per_atom": -0.896, "structure_is_by_analogy": true}, {"formula": "Cs2SiTe3", "space_group": "C2/m", "share_of_atoms": 0.033, "formation_energy_eV_per_atom": -0.845, "structure_is_by_analogy": true}], "energy_above_that_mixture_meV_per_atom": 11}, "structure": {"cell": {"a": 14.747, "b": 7.481, "c": 10.473, "beta": 125.71}, "sites": [["Cs", "4i", 0.0811, 0, 0.3401], ["Rb", "4i", 0.2916, 0, 0.1807], ["Si", "4i", 0.3977, 0, 0.835], ["Te", "4i", 0.2102, 0, 0.7771], ["Te", "4i", 0.4042, 0, 0.6058], ["S", "4g", 0, 0.2831, 0]], "relaxed_in": "r²SCAN+rVV10", "before_relaxation": {"source": "a calculated one from the Open Quantum Materials Database", "space_group": "C2/m", "cell": {"a": 15.287, "b": 7.643, "c": 10.745, "beta": 126.11}, "sites": [["Cs", "4i", 0.0808, 0, 0.3498], ["Rb", "4i", 0.3052, 0, 0.1894], ["Si", "4i", 0.3978, 0, 0.8397], ["Te", "4i", 0.2159, 0, 0.7865], ["Te", "4i", 0.3978, 0, 0.6086], ["S", "4g", 0, 0.287, 0]]}}, "notes_on_the_results": {"notes": ["Through its 2 Te and 2 S, Si shares an edge with 1 Si. That count leaves out Cs and Rb.", "No moments survive from a start with parallel spins.", "The band gap is direct, at the zone-boundary point k = (1, 0, −0.5). Here k is in the reciprocal axes of the conventional cell."], "on_the_method": {"known_error": "On compounds with a large volume per atom in our tests, it missed measured formation enthalpies by 0.06 eV per atom and volumes by 1.7% on average. Its competing phases and elements may have used any of our builds. Put on one zero, their energies agreed within 0.13 meV per atom in nine of ten, but about one magnetic run in fifty ended in another state."}}, "run_times": {"relaxation_and_ground_state": ["The learned potential PET-MAD, first guess at the structure, which DFT may not use (12 atoms): 11 s on 4 vCPUs (AMD EPYC).", "r²SCAN+rVV10 single point, 2 runs (12 atoms): 13 s (16 k-points) and 19 s (24 k-points, spin-polarised) on 4 vCPUs.", "r²SCAN+rVV10 relaxation, 2 runs (12 atoms): 14 s (96 k-points, 2 steps) and 15 s (24 k-points, 8 steps) on 16 vCPUs.", "r²SCAN+rVV10 single point with band energies, 2 runs (12 atoms, 24 k-points): 7 s (bands at 65 k-points) and 18 s (bands at 18 k-points) on 16 vCPUs.", "r²SCAN+rVV10 single point with band energies (12 atoms, 24 k-points, bands at 11 k-points): 16 s on 4 vCPUs (Intel Xeon).", "r²SCAN+rVV10+SOC single point with band energies, 2 runs (12 atoms, 16 k-points): 9 s (with a search for the band edges over many further k-points) and 11 s (bands at 11 k-points) on 16 vCPUs (AMD EPYC).", "Together these used 24 vCPU-minutes."]}}